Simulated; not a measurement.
{"formula": "K3Nd2AcTe6", "space_group": "C2/m", "property": "band gap", "method": {"name": "HSE06, without phonons or spin–orbit coupling, but for the values that name the coupling", "program": "our DFT code", "known_error": "In our tests on six semiconductors with 4f electrons in the core, HSE06's gap was narrower than the measured one, mostly an edge of absorption, by 0.35 eV on average and by up to 0.6."}, "notes": ["HSE06's band edges were sought on its k-mesh, at points where the ground state's bands lie at or near their edges, and where its own levels pointed to a narrower gap. So a place that symmetry doesn't fix is usually taken from those bands, and is only rough.", "Real 4f levels can lie within the gap, and absorb light below it.", "Coordinates of k are in the reciprocal axes of the conventional cell.", "The remaining notes are on the crystal's structure and ground state.", "Nd is calculated as trivalent, with its 4f electrons held in the core, so their moment and levels are left out. Its PAW file is pslibrary's, regenerated with an added f projector that was set by agreement with VASP.", "The ground state's values with spin–orbit coupling are our DFT code's without it, plus the changes that VASP finds in r²SCAN, since our DFT code can't add it with our PAW files that hold 4f electrons in the core."], "caution": "The crystal's structure or ground state is in some doubt; see the notes after the results.", "structure": {"cell": {"a": 8.078, "b": 13.995, "c": 8.545, "beta": 108.4}, "sites": [["K", "2a", 0, 0, 0], ["K", "4g", 0, 0.3363, 0], ["Nd", "4h", 0, 0.1671, 0.5], ["Ac", "2d", 0, 0.5, 0.5], ["Te", "4i", 0.229, 0, 0.7207], ["Te", "8j", 0.2463, 0.3278, 0.7216]], "relaxed_in": "r²SCAN+rVV10", "starting_structure": "a calculated one from the Alexandria database"}, "values": {"band_gap_eV": 2.09, "gap_type": "indirect", "valence_top_at": "Γ", "conduction_bottom_at": "zone-boundary point k = (0, 1, 0)", "least_direct_gap_eV": 2.54, "least_direct_gap_at": "near k = (0, 0.87, 0)", "band_gap_with_spin_orbit_eV": 1.8, "least_direct_gap_with_spin_orbit_eV": 2.41}, "ground_state": {"method": "r²SCAN+rVV10", "program": "our DFT code", "energy_above_hull_meV_per_atom": 4, "band_gap_eV": 1.73, "band_gap_with_spin_orbit_eV": 1.44, "magnetic_order_without_4f_moments": "none"}, "notes_on_the_results": {"notes": ["The gap with spin–orbit coupling is HSE06's, less the 0.29 eV that the coupling takes from the gap in VASP's r²SCAN on this structure. That is only an estimate, and may be too wide, since VASP's band edges weren't searched for. The least direct gap with it is estimated in the same way. The coupling can't be added in our DFT code, since our PAW files with 4f electrons in the core are only scalar-relativistic.", "The remaining notes are on the crystal's structure and ground state.", "The ground state's band edges weren't searched for again with spin–orbit coupling, so its gap with that may be too wide."]}, "run_times": {"this_property": ["Our DFT code, HSE06 single point with band energies (12 atoms, 3×3×3 k-mesh, bands at 7 k-points): 3.7 min on 32 vCPUs (Intel Xeon)."]}}